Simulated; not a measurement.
{"subject": "Segregation of Sb in place of Si to the (011) twin boundary of NiSi (MnP type)", "series": ["Guests in place of Si at the (011) twin boundary of NiSi (MnP type), in which the guest changes", "Sb in place of Si at the grain boundaries of NiSi (MnP type), in which the boundary changes"], "method": "Plane-wave PAW r²SCAN, at a cutoff of 480 eV, with no spin–orbit coupling, zero-point energy or entropy. The periodic cell has 160 sites and one guest for every 0.66 nm² of the boundary, 8.3 Å from its images. Its size is fixed, and its second boundary, whose atoms are held, is 14.4 Å away. The learned potential PET-MAD proposed forms at the boundary from 20 starts. r²SCAN relaxed 2 of those forms, mostly the likeliest to be lowest. The perfect crystal, in a cell of 96 sites, was searched likewise. Throughout, the perfect crystal included, the guest replaces one Si atom. It may prefer another sort of site, which isn't compared here. A guest beside a vacancy wasn't tried, and a large one may lie lower there. Relaxations ran to 0.015 eV/Å, looser than the program's default, on 6 k-points with a Gaussian smearing of 0.25 eV. Each energy is a single point on 31 k-points, at a smearing of 0.15 eV, with a search for lower electronic states, extrapolated to no smearing. In those the program solves a few k-points and interpolates to the rest, which isn't its default, and the search's trials take a coarser mesh. The other cells' meshes are about as dense. The other methods are such single points on r²SCAN's lowest structures, scaled to their own volume of NiSi: PBEsol (360 eV, lengths × 0.9978) and RPBE (360 eV, lengths × 1.0162). Neighbours are an element's atoms up to 1.25 times as far as its nearest. A segregation energy is a form's energy less that of the guest's lowest form in the perfect crystal, so a negative one means that the boundary binds it. Whether the guest would dissolve or precipitate isn't tested.", "known_errors": "In our tests on 6 cases in conducting compounds, twice the area moved the lowest segregation energy by 0.03 eV on average (3% of the mean size, and at most 0.05 eV), and the change in the work of separation by 0.02 eV on average (2% of the mean size, and at most 0.03 eV). Harder searches on other potentials found a form over 0.05 eV lower, in the bulk or at the boundary, in 1 of 20 random cases, and on the faces in 1 of 20. The wider cells were of NiAl, RuAl and TiN, the searches were in those, ZrN and TaN, and neither had a silicide or an antisite.", "lab_check": "Too few measurements could be compared to pass or fail our segregation energies in conducting compounds. Against the only one, a loosely measured free energy in NiAl, r²SCAN bound the guest too strongly, by 438% of the measured size.", "clean_boundary": {"method": "r²SCAN", "crystal": "MnP type", "disorientation_deg": 62.13, "energy_J_m2": 0.279, "excess_volume_A": 0.04, "work_of_separation_J_m2": 3.16, "roomiest_hole_radius_A": 1.95, "roomiest_hole_radius_in_the_bulk_A": 1.93, "repeat_in_coincidence_cells": 1, "found_by": "A search of 854 trials on interatomic potentials, ranked by the learned PET-MAD, varied the grains' slide, the boundary's number of atoms and its repeat, at the crystal's composition. r²SCAN relaxed the lowest candidates, and this is the lowest of those that ended soundly, or the simplest that ties with it."}, "in_the_perfect_crystal": [{"form": "in place of Si", "r²SCAN": {"site_without_the_guest": {"neighbours": "6 Ni at a mean 2.34 Å and 4 Si at a mean 2.91 Å", "Voronoi_volume_A3": 12.3}, "guest_to_neighbours_A": {"Ni": [2.41, 2.43, 2.43, 2.48, 2.48, 2.5], "Si": [2.79, 2.79, 3.11, 3.19, 3.31, 3.31, 3.37, 3.37, 3.4, 3.4]}, "guest_Voronoi_volume_A3": 14.0, "largest_move_of_the_host_A": 0.14, "guest_Bader_charge_e": 0.38}}], "at_the_boundary": [{"form": "in place of Si, 0.9 Å from the plane", "such_places_per_nm2": 12.05, "r²SCAN": {"site_without_the_guest": {"neighbours": "6 Ni at a mean 2.34 Å and 3 Si at a mean 2.78 Å", "Voronoi_volume_A3": 12.4}, "guest_to_neighbours_A": {"Ni": [2.42, 2.47, 2.48, 2.49, 2.5, 2.5], "Si": [2.81, 2.83, 3.15, 3.27, 3.31, 3.31, 3.32, 3.4, 3.4]}, "guest_Voronoi_volume_A3": 14.5, "largest_move_of_the_host_A": 0.31, "guest_Bader_charge_e": 0.38, "segregation_energy_eV": -0.24}}, {"form": "in place of Si, 2.0 Å from the plane", "such_places_per_nm2": 12.05, "r²SCAN": {"site_without_the_guest": {"neighbours": "6 Ni at a mean 2.33 Å and 3 Si at a mean 2.82 Å", "Voronoi_volume_A3": 12.2}, "guest_to_neighbours_A": {"Ni": [2.38, 2.38, 2.43, 2.48, 2.54, 2.6], "Si": [2.78, 2.89, 3.03, 3.27, 3.31, 3.35, 3.36, 3.38, 3.42]}, "guest_Voronoi_volume_A3": 14.3, "largest_move_of_the_host_A": 0.27, "guest_Bader_charge_e": 0.38, "segregation_energy_eV": -0.08}}], "lowest_form": {"segregation_energy_eV": {"r²SCAN": -0.24, "PBEsol": -0.21, "RPBE": -0.21}, "agreement": "The methods agree on the sign. In r²SCAN, PBEsol and RPBE the boundary binds the guest. They span 0.03 eV, or 12% of the largest."}, "cohesion": {"method": "The cell is parted at the weakest cut that was found for the clean boundary (others may be as weak) by 13 Å of vacuum, with a dipole correction, and relaxed. The change in the work of separation is the guest's energy on the faces less that in its lowest form at the boundary (Rice and Wang's measure), so a positive one strengthens it and a negative one embrittles it. This is ideal brittle parting, with no plasticity, and it matters only as far as the guest gathers there. r²SCAN relaxed 1 of the potential's forms on the faces.", "lab_check": "Too few measurements could be compared to pass or fail our changes to cohesion in conducting compounds. r²SCAN had the right sign for 0 of 2 guests that mechanical tests find to strengthen NiAl's boundaries, or for 2 of 2 with the guest left where the cut finds it. No other compound was checked.", "with_the_guest_in_its_lowest_form_on_or_just_under_either_face": {"form": "in place of Si, 0.6 Å beyond the outermost plane of a face that ends in Si", "r²SCAN": {"site_without_the_guest": {"neighbours": "4 Ni at a mean 2.29 Å and 1 Si at a mean 2.49 Å"}, "guest_off_that_site_A": 0.58, "guest_to_neighbours_A": {"Ni": [2.53, 2.62, 2.63, 2.64], "Si": [2.82, 3.33, 3.46]}, "largest_move_of_the_host_A": 0.07, "guest_Bader_charge_e": 0.21, "change_in_work_function_eV": -0.09, "segregation_energy_eV": -2.41}, "change_in_work_of_separation_eV_per_guest": {"r²SCAN": -2.16, "PBEsol": -2.05, "RPBE": -1.97}, "at_this_coverage": {"r²SCAN": {"J_m2": -0.52, "percent_of_the_clean_work": -16.5}}, "agreement": "The methods agree on the sign. In r²SCAN, PBEsol and RPBE it lowers the work of separation of the boundary. They span 0.19 eV, or 9% of the largest."}, "with_the_guest_left_where_that_cut_finds_it": "the same form"}, "structure": {"about": "The lowest form at the boundary, relaxed in r²SCAN, in Å, from the guest outwards. The boundary is normal to z.", "cell": [[5.111, 6.496, 0.0], [-5.111, 6.496, 0.0], [0.0, 0.0, 28.746]], "atoms": "Sb 0.00 0.00 0.00; Ni 1.64 1.38 1.12; Ni -1.11 0.33 -2.18; Ni -1.00 1.95 1.16; Ni 1.58 -1.41 1.30; Ni -1.04 -2.03 1.04; Ni 1.54 -0.28 -1.95; Si -2.09 -1.62 -0.94; Si -1.96 -0.02 2.04; Si 2.51 1.65 -0.96; Si -2.61 1.71 -0.99; Si -0.13 -1.64 -2.88; Si 0.65 3.25 0.07; Si 0.69 -3.25 0.09; Si 0.61 1.63 -2.92; Si -0.06 -1.54 3.03; Si 0.60 1.72 3.05; Si 3.09 -1.56 -0.95; Ni -0.96 3.02 -1.72; Si 3.26 0.00 2.02; Ni 1.57 -2.92 -2.08; Ni -3.57 1.27 0.99; Ni -3.57 -1.33 1.00; Ni -0.97 -3.47 -1.67; Ni -3.65 -0.22 -1.70; Ni 1.61 -0.23 3.75; Ni -0.98 0.34 4.11; Ni 1.55 3.54 -2.08; Si 2.43 3.28 2.04; Ni 4.06 0.33 -2.07; Si 2.45 -3.32 2.03; Si 2.49 0.04 -3.92; Si -2.69 0.00 -3.82; Ni -1.01 4.54 1.01; Ni -0.99 -4.59 1.03; Ni -1.00 1.31 -4.63; Ni -1.06 3.01 3.77; Si 4.96 -0.01 0.05; Ni -3.52 -0.24 3.79; Ni 1.50 -1.93 -4.60; Ni -1.06 -3.47 3.76; Ni -1.07 -1.36 -4.96; Ni 1.51 -2.92 4.10; Si -1.94 -3.25 -3.80; Si -1.93 3.26 -3.81; Si -1.93 -1.59 4.91; Ni 1.59 1.91 -4.99; Si 0.60 -4.84 -2.86; Si -0.09 4.89 -2.86; Si 0.55 -4.82 2.98; Ni 1.51 3.59 4.15; Si 2.48 1.64 4.90; Si 0.61 -0.05 -5.73; Si -0.02 4.93 3.00; Si -2.65 1.65 4.89; Ni 4.15 0.33 4.13; Si 0.63 0.01 5.84; Si 3.18 -1.61 4.89; Ni -3.54 1.90 -4.94; Si -0.11 3.19 -5.73; Si -0.09 -3.29 -5.72; Ni 1.50 4.55 -4.61; Si -0.09 -3.24 5.84; Si -0.10 3.26 5.86; Ni -1.05 1.31 6.63; Ni -0.95 -5.17 -4.63; Ni 1.58 -1.94 6.63; Si -1.94 1.57 -6.70; Ni -0.97 -1.35 6.98; Ni -1.04 5.14 -4.97; Si -4.48 -0.05 -5.73; Si 2.45 -1.67 -6.68; Si -4.48 0.01 5.86; Ni 1.51 1.89 6.98; Si -2.66 -1.68 -6.69; Ni -0.98 -0.38 -7.47; Si 3.19 1.58 -6.71; Ni -3.52 -1.93 6.64; Ni 4.06 1.31 6.64; Ni 1.58 0.21 -7.80; Ni -3.61 1.90 6.98; Si 2.46 -0.05 7.74; Ni 1.50 2.87 -7.47; Si -2.65 -0.05 7.75; Ni 1.50 -3.62 -7.46; Ni -1.05 -3.03 -7.80; Ni 4.14 -0.38 -7.47; Ni -3.53 0.21 -7.80; Si -1.93 3.20 7.74; Ni -1.06 3.46 -7.80; Si -1.93 -3.30 7.74; Ni -0.97 5.14 6.98; Si -0.11 1.51 -8.59; Si 0.64 -1.74 -8.59; Si -0.10 1.57 8.71; Si 0.63 -1.68 8.71; Ni -1.05 -0.38 9.48; Si -1.95 -0.13 -9.54; Si 0.63 4.76 -8.59; Ni 1.51 0.21 9.81; Si -0.10 -4.98 -8.59; Si 0.63 4.82 8.71; Si -0.10 -4.92 8.71; Ni 1.58 2.87 9.48; Si 3.16 -0.13 -9.54; Ni 1.59 -3.62 9.48; Ni 4.06 -0.38 9.48; Ni -0.97 -3.04 9.82; Si 2.48 3.12 -9.54; Si -2.64 3.12 -9.54; Ni -0.97 3.46 9.81; Ni -3.60 0.21 9.82; Ni 1.50 1.19 -10.30; Ni -0.97 -2.06 -10.30; Ni -1.07 1.74 -10.69; Si -1.92 1.51 10.61; Ni 1.60 -1.51 -10.69; Ni -3.61 1.19 -10.31; Si 2.45 -1.74 10.61; Si -2.66 -1.74 10.61; Si 3.19 1.51 10.61; Ni -0.98 4.44 -10.30; Ni -3.51 -1.51 -10.69; Si -0.03 -0.18 -11.41; Si -0.08 -0.13 11.56; Ni -1.07 -4.76 -10.69; Si 0.56 3.07 -11.41; Si 0.56 -3.43 -11.41; Si 0.61 3.12 11.55; Si 0.61 -3.38 11.56; Ni 1.58 1.19 12.32; Ni -1.05 -2.06 12.32; Si -1.89 -1.71 -12.42; Si 2.42 1.54 -12.42; Si -2.69 1.54 -12.42; Ni -0.95 1.74 12.71; Ni -3.53 1.19 12.32; Ni 1.48 -1.51 12.71; Si 3.22 -1.71 -12.42; Si -0.03 6.32 -11.41; Ni -1.05 4.44 12.32; Si -0.08 6.37 11.56; Ni -3.63 -1.51 12.70; Ni -1.01 0.26 -13.37; Ni 1.54 -0.39 -13.37; Si -2.00 -0.18 13.42; Ni -0.95 -4.76 12.71; Ni -1.01 2.86 -13.37; Si 3.11 -0.18 13.42; Ni 1.54 -2.99 -13.37; Ni -3.57 -0.39 -13.37; Ni -1.01 -3.64 -13.37; Ni 1.54 3.51 -13.37; Ni 4.10 0.26 -13.37; Si 2.53 3.07 13.42; Si -2.58 3.07 13.42; Si 0.67 1.54 -14.32; Si -0.14 -1.71 -14.32; Si -0.14 4.79 -14.32; Si 0.67 -4.96 -14.32"}, "run_times": ["relaxations with the learned potential PET-MAD, which propose the guest's sites, 3 runs (96 to 160 atoms): 64 to 128 s each on 16 vCPUs (AMD EPYC, Intel Xeon).", "r²SCAN relaxation, 6 runs (96 to 160 atoms): 78 to 330 s each on 8 vCPUs (AMD EPYC).", "r²SCAN single point, with a search for lower electronic states, in the DFT code, 2 runs (96 atoms): 336 to 394 s each on 8 vCPUs (AMD EPYC).", "PBEsol stresses of the perfect crystal, for its lattice, in the DFT code (8 atoms): 54 s on 16 vCPUs (AMD EPYC).", "PBEsol single point, with a search for lower electronic states, in the DFT code, 2 runs (96 atoms): 165 to 200 s each on 8 vCPUs (AMD EPYC).", "RPBE stresses of the perfect crystal, for its lattice, in the DFT code (8 atoms): 49 s on 16 vCPUs (AMD EPYC).", "RPBE single point, with a search for lower electronic states, in the DFT code, 2 runs (96 atoms): 156 to 172 s each on 8 vCPUs (AMD EPYC).", "r²SCAN single point, with a search for lower electronic states, in the DFT code, 2 runs (160 atoms): 39 to 70 s each on one H200.", "r²SCAN single point, with a search for lower electronic states, in the DFT code, 3 runs (160 atoms): 710 to 1,896 s each on 16 vCPUs (AMD EPYC, Intel Xeon).", "PBEsol single point, with a search for lower electronic states, in the DFT code, 2 runs (160 atoms): 540 to 917 s each on 16 vCPUs (AMD EPYC 9755).", "PBEsol single point, with a search for lower electronic states, in the DFT code, 2 runs (160 atoms): 21 to 27 s each on one H200.", "RPBE single point, with a search for lower electronic states, in the DFT code, 2 runs (160 atoms): 746 to 864 s each on 16 vCPUs (AMD EPYC 9755, Intel Xeon).", "RPBE single point, with a search for lower electronic states, in the DFT code, 2 runs (160 atoms): 23 to 34 s each on one H200.", "r²SCAN relaxation (160 atoms): 13 s on one H200.", "r²SCAN relaxation, 2 runs (160 atoms): 342 to 421 s each on 16 vCPUs (AMD EPYC)."]}